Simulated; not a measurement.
{"formula": "Sc2O2Se", "space_group": "P6_3/mmc", "property": "band gap", "method": {"name": "HSE06, without phonons or spin–orbit coupling, but for the values that name the coupling", "program": "dft", "known_error": "In our tests on 150 semiconductors to which it gave 1 to 4 eV, HSE06 missed the measured gap by 0.3 eV on average, and was up to about 1 eV too narrow in ionic ones."}, "notes": ["The change that spin–orbit coupling makes to the gap is from HSE06 made self-consistent with it.", "In our tests on 16 gaps under 4 eV, HSE06 with the coupling was 0.2 eV narrower than measured on average, and it can be 1 eV narrower in an ionic crystal."], "caution": "The crystal's structure or ground state is in some doubt; see the notes after the results.", "values": {"band_gap_eV": 2.17, "gap_type": "indirect", "valence_top_at": "Γ", "conduction_bottom_at": "K", "least_direct_gap_eV": 2.81, "least_direct_gap_at": "Γ", "band_gap_with_spin_orbit_eV": 2.03, "least_direct_gap_with_spin_orbit_eV": 2.66}, "structure": {"cell": {"a": 3.581, "c": 12.879}, "sites": [["Sc", "4f", "1/3", "2/3", 0.1022], ["O", "4f", "1/3", "2/3", 0.5633], ["Se", "2b", 0, 0, 0.25]], "relaxed_in": "r²SCAN", "starting_structure": "a calculated one, made by putting other elements into a structure from the Materials Project or the Crystallography Open Database and relaxing it with the learned potential PET-OMat"}, "ground_state": {"method": "r²SCAN", "program": "dft", "energy_above_hull_meV_per_atom": 0, "band_gap_eV": 1.48, "magnetic_order": "none"}, "notes_on_the_results": {"notes": ["The remaining notes are on the crystal's structure and ground state.", "Learned potentials relaxed some other structures of this formula and put them higher, and DFT didn't calculate them, so one may still be lower."]}, "run_times": {"this_property": ["HSE06 single point with band energies (10 atoms, 192 k-points, bands at 3 k-points): 32 s on 16 vCPUs (AMD EPYC).", "r²SCAN+SOC single point with band energies (10 atoms, 72 k-points, with a search for the band edges over many further k-points): 7 s on 16 vCPUs (AMD EPYC).", "HSE06+SOC single point with band energies (10 atoms, 192 k-points, bands at 1 k-point): 90 s on 32 vCPUs (AMD EPYC).", "Together these used 58 vCPU-minutes."]}}